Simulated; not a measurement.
{"formula": "Ba2RhAs", "space_group": "Amm2", "property": "plasma frequency and Fermi velocity", "method": {"name": "r²SCAN+rVV10", "program": "The DFT code and BoltzTraP2 26.3.1", "known_error": "In our tests on 28 metals, its plasma frequencies missed the measured ones by 13% in the median and were mostly too high, most of all in the magnets Fe and FeSn, at 1.7 and 2.6 times the measured."}, "notes": ["BoltzTraP2 interpolated the bands from 5387 irreducible k-points. The sums over the Fermi surface are at 300 K, without spin–orbit coupling. The plasma frequency is Drude's, unscreened. All electrons are taken to have one mean free path λ, which isn't calculated. Correlations that make electrons heavier are left out."], "caution": "Some of these results are doubtful; see the notes after them.", "structure": {"cell": {"a": 4.678, "b": 4.799, "c": 10.62}, "sites": [["Ba", "2a", 0, 0, 0], ["Ba", "2b", 0.5, 0, 0.292], ["Rh", "2a", 0, 0, 0.6852], ["As", "2b", 0.5, 0, 0.5994]], "relaxed_in": "r²SCAN+rVV10", "starting_structure": "a calculated one from the Alexandria database"}, "values": {"plasma_frequency_eV": 1.43, "rms_fermi_velocity_1e5_m_per_s": 3.83, "resistivity_times_mean_free_path_1e-16_ohm_m2": 101, "lowest_plasma_frequency_eV": 0.86, "highest_plasma_frequency_eV": 2.12, "resistivity_times_mean_free_path_along_best_axis_1e-16_ohm_m2": 52.7, "resistivity_times_mean_free_path_along_worst_axis_1e-16_ohm_m2": 212}, "ground_state": {"method": "r²SCAN+rVV10", "program": "dft", "energy_above_hull_meV_per_atom": 73, "magnetic_order": "none"}, "notes_on_the_results": {"notes": ["The plasma frequency is 2.12 eV along a, 0.95 along b and 0.86 along c, with a root mean square of 1.43. On their own k-mesh, these sums have 0.16 states per eV and atom at the Fermi level.", "The resistivity times λ is 52.7 × 10⁻¹⁶ Ω m² along a, 167 along b and 212 along c, with a harmonic mean of 101.", "In this method it has few carriers, whose number rests on a slight overlap of the bands, so these figures are only rough."]}, "run_times": {"this_property": ["r²SCAN+rVV10 single point with band energies (4 atoms, 420 k-points, bands at 117 k-points): 16 s on 4 vCPUs (AMD EPYC).", "r²SCAN+rVV10 single point with band energies, 9 runs (4 atoms, 420 k-points): from 9 s (bands at 320 k-points) to 36 s (bands at 2,694 k-points) on 16 vCPUs (AMD EPYC), summing to 2.5 min.", "BoltzTraP2, band interpolation and Boltzmann transport, 4 runs (4 atoms): from 3 s (2 bands, 117 irreducible k-points) to 24 s (3 bands, 1,925 irreducible k-points) on 4 vCPUs, summing to 35 s.", "BoltzTraP2, band interpolation and Boltzmann transport (4 atoms, 3 bands, 5,387 irreducible k-points): 79 s on 32 vCPUs (Intel Xeon).", "Together these used 86 vCPU-minutes."]}}